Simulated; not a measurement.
{"formula": "Sr2Mn2O4Se", "space_group": "Pnma", "property": "effective masses", "method": {"name": "r²SCAN without spin–orbit coupling or phonons, as the bare bands' conductivity masses, averaged over each edge's carriers at 300 K", "program": "The DFT code and BoltzTraP2 26.3.1", "known_error": "We have no test on magnets, whose masses depend strongly on the functional."}, "notes": ["A carrier's mass is the harmonic mean over directions.", "The distance to the next band is the least at one k-point, among the states within 0.1 eV of the edge.", "The moments are held in their order, which a real crystal may have lost at 300 K. Another order, even of nearly the same energy, can halve or double a heavy mass.", "Values are capped at 50 mₑ. A heavier mass is only rough, and the interpolation's noise can make it far too light.", "Coordinates of k are in the reciprocal axes of the conventional cell.", "The remaining notes are on the crystal's structure and ground state.", "r²SCAN can choose the wrong magnetic order, or give one to a crystal that really has none."], "caution": "Some of these results are doubtful; see the notes after them.", "structure": {"cell": {"a": 9.435, "b": 10.341, "c": 6.287}, "sites": [["Sr", "8d", 0.13, 0.0495, 0.2309], ["Mn", "4c", 0.1168, 0.25, 0.7196], ["Mn", "4c", 0.3786, 0.25, 0.5359], ["O", "8d", 0.0235, 0.1286, 0.8943], ["O", "8d", 0.2304, 0.1267, 0.5733], ["Se", "4c", 0.3888, 0.25, 0.1013]], "relaxed_in": "r²SCAN", "starting_structure": "a calculated one from the Materials Project"}, "values": {"electron_mass_mₑ": 2.8, "electron_masses_by_direction_mₑ": {"along a": 1.3, "along b": 5.1, "along c": 10}, "electron_density_of_states_mass_mₑ": 3.1, "effective_density_of_conduction_states_at_300_K_per_cm3": 1.4e+20, "conduction_bottom_at": "zone-boundary point k = (0, 0, 0.5)", "distance_to_the_next_conduction_band_of_its_spin_eV": 0.11, "hole_mass_mₑ": 0.87, "hole_masses_by_direction_mₑ": {"along c": 0.34, "along a": 2.0, "along b": "over 50"}, "hole_density_of_states_mass_mₑ": 2.2, "effective_density_of_valence_states_at_300_K_per_cm3": 8.1e+19, "valence_top_at": "zone-boundary point k = (0, 0, 0.5)", "distance_to_the_next_valence_band_of_its_spin_eV": 0.22}, "ground_state": {"method": "r²SCAN", "program": "dft", "energy_above_hull_meV_per_atom": 0, "magnetic_order": "antiferromagnetic"}, "notes_on_the_results": {"notes": ["Holes, whose edge lies at the zone-boundary point k = (0, 0, 0.5): 0.34 mₑ along c, 2.02 along a and 8600 along b, with a harmonic mean of 0.87. Their density-of-states mass, with all bands and valleys, is 2.18 mₑ. At the edge's own wavevector, the next band of its spin lies 0.49 eV lower. Among the states within 0.1 eV of the edge, that vertical distance falls to about 0.22 eV.", "The gap of these bands, 1.53 eV, is well under HSE06's, 2.87, but HSE06 can overstate the gaps of such compounds, so either may be the nearer.", "The remaining notes are on the crystal's structure and ground state.", "Without a U, the gap in r²SCAN of a compound with moments on an open d shell can be several times too narrow."]}, "run_times": {"this_property": ["r²SCAN single point with band energies, 7 runs (36 atoms, 60 k-points, spin-polarised): from 56 s (bands at 1 k-point) to 7.3 min (bands at 320 k-points) on 16 vCPUs (AMD EPYC), summing to 31 min.", "BoltzTraP2, band interpolation and Boltzmann transport (36 atoms, 12 bands, 636 irreducible k-points): 13 s on 4 vCPUs (AMD EPYC).", "Together these used 8.2 vCPU-hours."]}}